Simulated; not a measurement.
{"formula": "C6H12Cl2HgN4O3", "space_group": "P-1", "property": "Bader charges", "method": {"name": "r²SCAN+rVV10, with Bader's analysis of the density", "program": "our DFT code", "known_error": "In our tests on over 100 crystals, our DFT code's and VASP's mean charges of an element differed by 0.01 e in the median, and by about 0.3 e at most, in perchlorates, where our DFT code's match a calculation with all the electrons."}, "notes": ["Sites are numbered by element in the order of the structure's list, and are given only where an element's atoms differ by 0.05 e or more.", "A Bader charge is not an oxidation state: in a salt it's usually smaller, and in an alloy it also counts how the atoms share the space.", "Our own script averages the atoms' charges, and gives any maximum of the density on a bond between two like atoms of a non-metal or metalloid to those atoms.", "The values leave out spin–orbit coupling.", "The remaining notes are on the crystal's structure and ground state.", "In a crystal of molecules, the gap in r²SCAN+rVV10 was typically 35 to 45% narrower than by G₀W₀ in our tests."], "structure": {"cell": {"a": 8.026, "b": 8.253, "c": 9.904, "alpha": 78.45, "beta": 79.88, "gamma": 64.18}, "sites": [["Hg", "2i", 0.2365, 0.006, 0.1167], ["C", "2i", 0.0042, 0.6473, 0.695], ["C", "2i", 0.1211, 0.7557, 0.6492], ["C", "2i", 0.2787, 0.1212, 0.3966], ["C", "2i", 0.2855, 0.2185, 0.5093], ["C", "2i", 0.2838, 0.3524, 0.1934], ["C", "2i", 0.4816, 0.2401, 0.1401], ["O", "2i", 0.0696, 0.9089, 0.6829], ["O", "2i", 0.349, 0.3357, 0.48], ["O", "2i", 0.4727, 0.9139, 0.8896], ["N", "2i", 0.1918, 0.2395, 0.2734], ["N", "2i", 0.2268, 0.1657, 0.6373], ["N", "2i", 0.2817, 0.6683, 0.5782], ["N", "2i", 0.4031, 0.6793, 0.8773], ["H", "2i", 0.0273, 0.5591, 0.6174], ["H", "2i", 0.0571, 0.5572, 0.7899], ["H", "2i", 0.1729, 0.0704, 0.6574], ["H", "2i", 0.2056, 0.0341, 0.4372], ["H", "2i", 0.209, 0.4222, 0.1014], ["H", "2i", 0.2459, 0.2109, 0.7186], ["H", "2i", 0.2699, 0.7403, 0.9196], ["H", "2i", 0.2779, 0.4562, 0.2498], ["H", "2i", 0.3109, 0.5457, 0.55], ["H", "2i", 0.3826, 0.715, 0.555], ["H", "2i", 0.4219, 0.0333, 0.363], ["H", "2i", 0.4479, 0.554, 0.8494], ["Cl", "2i", 0.0252, 0.2337, 0.9626], ["Cl", "2i", 0.4292, 0.7221, 0.2349]], "relaxed_in": "r²SCAN+rVV10", "starting_structure": "a measured one from the Crystallography Open Database"}, "values": {"mean_charges_e": {"Hg": 0.97, "C": 0.93, "O": -1.25, "N": -1.27, "H": 0.28, "Cl": -0.55}, "charges_of_unlike_sites_e": {"C1": 0.33, "C2": 1.57, "C3": 0.3, "C4": 1.53, "C5": 0.31, "C6": 1.55, "N1": -1.07, "N2": -1.34, "N3": -1.34, "N4": -1.32, "H1": 0.04, "H2": 0.08, "H3": 0.52, "H4": 0.07, "H5": 0.08, "H6": 0.47, "H7": 0.47, "H8": 0.09, "H9": 0.51, "H10": 0.49, "H11": 0.08, "H12": 0.47}, "mean_basin_volumes_Å3": {"Hg": 21.1, "C": 6.3, "O": 16.2, "N": 14.5, "H": 4.4, "Cl": 32.5}}, "ground_state": {"method": "r²SCAN+rVV10", "program": "our DFT code", "energy_above_hull_meV_per_atom": 158, "magnetic_order": "none"}, "run_times": {"this_property": ["Our DFT code, r²SCAN+rVV10 single point with Bader charges (56 atoms, 80 k-points): 39 s on 16 vCPUs (AMD EPYC)."]}}